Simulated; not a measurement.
{"formula": "Pt4Cu3Ga2", "space_group": "C2/m", "property": "plasma frequency and Fermi velocity", "method": {"name": "r²SCAN", "program": "The DFT code and BoltzTraP2 26.3.1", "known_error": "In our tests on 28 metals, its plasma frequencies missed the measured ones by 13% in the median and were mostly too high, most of all in the magnets Fe and FeSn, at 1.7 and 2.6 times the measured."}, "notes": ["BoltzTraP2 interpolated the bands from 466 irreducible k-points. The sums over the Fermi surface are at 300 K, without spin–orbit coupling. The plasma frequency is Drude's, unscreened. All electrons are taken to have one mean free path λ, which isn't calculated. Correlations that make electrons heavier are left out."], "values": {"plasma_frequency_eV": 5.83, "rms_fermi_velocity_1e5_m_per_s": 8.61, "resistivity_times_mean_free_path_1e-16_ohm_m2": 12.9, "lowest_plasma_frequency_eV": 4.12, "highest_plasma_frequency_eV": 6.84, "resistivity_times_mean_free_path_along_best_axis_1e-16_ohm_m2": 9.77, "resistivity_times_mean_free_path_along_worst_axis_1e-16_ohm_m2": 24.2}, "structure": {"cell": {"a": 7.724, "b": 4.022, "c": 8.023, "beta": 97.04}, "sites": [["Pt", "4i", 0.0035, 0, 0.327], ["Pt", "4i", 0.3298, 0, 0.1121], ["Cu", "2a", 0, 0, 0], ["Cu", "4i", 0.3388, 0, 0.4634], ["Ga", "4i", 0.3321, 0, 0.778]], "relaxed_in": "r²SCAN", "starting_structure": "a calculated one from the Alexandria database"}, "ground_state": {"method": "r²SCAN", "program": "dft", "energy_above_hull_meV_per_atom": 47, "magnetic_order": "none"}, "notes_on_the_results": {"notes": ["The plasma frequency is 6.84 eV at 11° from a, 6.17 along b and 4.12 at 11° from the normal to the ab plane, with a root mean square of 5.83. On their own k-mesh, these sums have 0.24 states per eV and atom at the Fermi level.", "The resistivity times λ is 9.77 × 10⁻¹⁶ Ω m² at 11° from a, 11.3 along b and 24.2 at 11° from the normal to the ab plane, with a harmonic mean of 12.9."]}, "run_times": {"this_property": ["r²SCAN single point with band energies, 3 runs (9 atoms, 384 k-points): from 11 s (bands at 165 k-points) to 18 s (bands at 320 k-points) on 16 vCPUs (AMD EPYC), summing to 46 s.", "BoltzTraP2, band interpolation and Boltzmann transport, 2 runs (9 atoms, 5 bands): 9 s (165 irreducible k-points) and 11 s (466 irreducible k-points) on 4 vCPUs (AMD EPYC).", "Together these used 14 vCPU-minutes."]}}